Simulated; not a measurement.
{"film": "amorphous In–Ga oxide (In:Ga = 1:2)", "defect": "one added H", "method": "Plane-wave PAW DFT in VASP 6.6.1, with the potentials In_d, Ga_d_GW, Zn, O and H, at 450 eV, in a periodic amorphous cell of about 72 metal atoms, made self-consistent at the one k-point (¼, ¼, ¼). Each run begins with a rough one in PBEsol, which in a charged cell gives a BRMIX warning, as it starts from neutral atoms. Every run is a single point at a structure that r²SCAN relaxed in our DFT code, in a cell that a learned potential had quenched. A defect's structure is a minimum from a search about one site. It needn't be the lowest there, nor its charge the stable one. The cell has one defect for about 100 O, and a uniform background cancels any charge. Its O are matched to the perfect film's by the least movement, which also names any vacant site, and a distance from the defect is from the nearest of that site and its H. r²SCAN and LAK are meta-GGAs, and HSE06 is a screened hybrid. A quadrupole coupling, as NMR sees it, is C_Q = eQV_zz/h, where V_zz is the largest principal value in size of the electric field gradient at the nucleus, with the atoms at rest and no spin. η is that tensor's asymmetry, from 0 to 1, and near 1 the sign of C_Q means little. Q is 2.85783 for ²H, −25.58 for ¹⁷O, 772 for ¹¹⁵In, 107 for ⁷¹Ga and 122 for ⁶⁷Zn, in mb (Pyykkö, Mol. Phys. 116, 1328, 2018), the last good to 8%. The cores are frozen, so their polarisation is left out. The atoms described are any H, any hydroxyl's O, the nearest metal to any H on metal and, where electrons are trapped, the nearby metal or pair of metals whose spheres gain most s electrons in r²SCAN. Beside an H, those must also match the metals that hold the electrons in our DFT code. If that leaves no O or no metal, the most changed one is added, which is that within 4 Å whose 1s level the defect moves most, up or down. In, Ga and Zn count as bonded to O within 2.65, 2.35 and 2.5 Å, and to H within 2.45, 2.2 and 2.25, and H to O within 1.3.", "film's_making": "The film is modelled by 8 cubic, periodic and stoichiometric cells of 180 atoms, with no surface and no hydrogen of their own. A learned potential cooled each from a melt, at 10 K/ps from 1,900 to 700 K, at no pressure. r²SCAN relaxed the cells to zero pressure, though a cube keeps a shear stress of about 1 GPa, and aged them: it put a vacancy (neutral, and +2) or a proton at each O, or a hydride beside each metal atom, relaxed, undid that and relaxed again, and kept any form that was over 0.04 eV lower with no O–O or metal–metal bond. A wider search can still find lower ones. A sputtered or ALD film isn't made so, and its structure may differ.", "known_errors": "Against PySCF's r²SCAN with all electrons in 11 small molecules, the gradients at In, Ga and Zn were on average 10 to 12% too small with the usual potentials, and 2 to 4% with semicore ones, which free the next s and p shells. With either they were about 4% too small at O, and 3% too large at H. In four cells of amorphous InGaZnO₄, semicore potentials raised In's by 10%, Ga's by 9% and Zn's by 4%. No value here is corrected for that. In five defects' cells with the usual potentials, a cutoff of 600 eV or four k-points moved an element's in r²SCAN by under 1% on average. No larger cell was tried, and no second code has repeated a film.", "lab_check": "Against seven measured couplings of Zn, Ga and O in crystalline oxides and hydroxides, r²SCAN's median miss was 20%, which misses our bar of 15%, LAK's 20% and HSE06's 18%. r²SCAN's were 20 to 26% too small at three Ga, 43% at the one Zn, and up to 17% too large at three O. With semicore potentials, which we tried afterwards, its median miss was 18%. We found none at In or H, or in a film.", "series": "Quadrupole couplings: added H atoms in amorphous In–Ga oxide (In:Ga = 1:2)", "cell": {"name": "cell 1, site 135", "atoms_with_no_defect": "In24 Ga48 O108", "side_Å": 13.02, "film's_density_g/cm³": 5.82}, "charge": "+1", "hydrogen_is": "a hydroxyl", "atoms_within_4_Å_of_the_defect_or_described_below,_by_their_numbers_in_this_cell,_xyz_in_Å": "H 180: 0.00 0.00 0.00; O 79: 0.78 -0.39 0.45; O 163: -1.29 0.84 -0.42; Ga 53: 1.86 -1.56 -0.55; Ga 70: -2.06 -0.38 -1.61; In 16: 0.72 0.17 2.55; Ga 62: -2.13 1.00 1.26; In 1: -0.51 2.66 -1.13; O 162: 0.49 -2.47 -1.56; O 74: -2.47 -0.85 1.64; O 82: -2.19 -2.03 -0.83; O 174: -1.11 1.28 2.79; O 112: 1.31 2.15 2.15; O 148: -0.14 -1.77 2.85; O 154: 1.47 3.08 -0.58; O 117: 3.46 -0.51 -0.05; O 156: -1.34 -0.15 -3.25; O 168: -1.23 3.22 0.96; Ga 56: -0.95 -3.39 -0.89; O 157: 2.18 -2.82 0.86; Ga 28: 0.66 -3.13 1.91; O 102: 0.19 2.27 -3.14; O 135: 2.58 -0.77 2.85; Ga 25: 2.64 2.73 1.00", "about_this_form": ["The film doesn't go back once this defect is undone, so its changes include a lasting rearrangement."], "nuclei": [{"nucleus": "²H of atom 180", "is": "a hydroxyl's H", "neighbours_(and_how_many_O_each_metal_has)": "nearest O at 0.984 and 1.59 Å; its O has Ga at 1.87 Å (5 O), In at 2.18 Å (6 O)", "C_Q_MHz": {"r²SCAN": 0.224, "LAK": 0.222, "HSE06": 0.224}, "η": {"r²SCAN": 0.12, "LAK": 0.12, "HSE06": 0.12}}, {"nucleus": "¹⁷O of atom 79", "is": "a hydroxyl's O", "neighbours_(and_how_many_O_each_metal_has)": "Ga at 1.87 Å (5 O), In at 2.18 Å (6 O); H at 0.984 Å", "from_the_defect_Å": 0.98, "in_the_perfect_film": "Ga at 1.85 Å (5 O), Ga at 1.93 Å (5 O), In at 2.18 Å (5 O)", "moved_from_there_Å": 0.56, "in_the_perfect_film_in_r²SCAN": {"C_Q_MHz": 4.94, "η": 0.61}, "C_Q_MHz": {"r²SCAN": 6.59, "LAK": 6.33, "HSE06": 6.81}, "η": {"r²SCAN": 0.38, "LAK": 0.47, "HSE06": 0.37}}, {"nucleus": "⁷¹Ga of atom 62", "is": "the most changed metal within 4 Å", "neighbours": "O at 1.81, 1.85, 1.89 and 1.92 Å; nearest metal Ga at 3.08 Å", "from_the_defect_Å": 2.67, "in_the_perfect_film": "O at 1.83, 1.87, 1.87, 1.95 and 2.19 Å; nearest metal Ga at 2.99 Å", "moved_from_there_Å": 0.18, "in_the_perfect_film_in_r²SCAN": {"C_Q_MHz": 13.8, "η": 0.46}, "C_Q_MHz": {"r²SCAN": 14.8, "LAK": 15.1, "HSE06": 15.3}, "η": {"r²SCAN": 0.52, "LAK": 0.51, "HSE06": 0.52}}], "other_atoms_within_4_Å": {"columns": "the atom (and its neighbours), its distance from the defect in Å, C_Q in MHz in the perfect film in r²SCAN, the same here in r²SCAN, LAK and HSE06, and η here in r²SCAN", "rows": ["O 163 (InGa2) 1.59 4.49 4.21 3.97 4.39 0.50", "Ga 53 (5 O) 2.49 -17.1 18.6 18.6 19.3 0.54", "Ga 70 (4 O, was 5 O) 2.64 14.4 13.6 13.7 14.2 0.97", "In 16 (6 O, was 5 O) 2.66 211 255 256 270 0.56", "In 1 (5 O) 2.94 -171 -153 -150 -162 0.33", "O 162 (Ga3, was Ga4) 2.96 2.99 4.34 3.99 4.51 0.28", "O 74 (Ga3) 3.08 6.61 7.04 6.65 7.22 0.35", "O 82 (Ga3) 3.10 4.76 5.77 5.39 5.99 0.56", "O 174 (InGa2) 3.26 2.90 3.09 2.89 3.21 0.21", "O 112 (InGa2) 3.31 5.49 5.44 5.05 5.68 0.21", "O 148 (InGa2) 3.36 5.10 5.31 5.00 5.48 0.25", "O 154 (InGa2) 3.47 4.85 4.16 3.91 4.35 0.19", "O 117 (InGa3) 3.50 1.77 2.25 2.10 2.34 0.66", "O 156 (Ga3) 3.52 6.46 5.88 5.47 6.10 0.63", "O 168 (InGa2, was InGa3) 3.58 -2.97 3.52 3.32 3.65 0.70", "Ga 56 (4 O, was 5 O) 3.63 -16.2 -9.7 -9.8 -10.2 0.25", "O 157 (InGa3) 3.66 4.08 4.00 3.75 4.18 0.76", "Ga 28 (4 O) 3.73 17.5 19.6 19.6 20.2 0.32", "O 102 (InGa2) 3.88 6.17 6.38 5.94 6.63 0.05", "O 135 (InGa3) 3.93 3.67 3.52 3.38 3.63 0.64", "Ga 25 (5 O) 3.93 -17.6 18.7 18.7 19.3 0.88"]}, "run_times": ["r²SCAN ground state, with core levels and field gradients, in VASP, 2 runs (180 to 181 atoms): 533 to 952 s each on 16 vCPUs (AMD EPYC).", "LAK ground state, with core levels and field gradients, in VASP (181 atoms): 890 s on 16 vCPUs (Intel Xeon).", "HSE06 ground state, with core levels and field gradients, in VASP (181 atoms): 3,359 s on 16 vCPUs (AMD EPYC)."]}